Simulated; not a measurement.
{"material": "amorphous SiO₂/largely crystalline HfO₂ with an oxide layer of 75% Sc and 25% Ge", "family": "dipole layers between amorphous silica and largely crystalline hafnia", "design": {"dopant": "Ge", "codopant": "Sc", "share": 75}, "added_cations_1e14_per_cm2": {"Ge": 1.81, "Sc": 5.44}, "method": "Learned potentials made this structure. NEP89 quenched the two films, and PET-MAD relaxed them, and then, with every mass set to 25 u, melted the middle of the stack at 5000 K, held it at 3200 K for 4.5 ps, cooled it to 1400 K in 9 ps and then to 100 K, and relaxed it. r²SCAN at 500 eV (PAW, Γ point, dipole correction) then relaxed it for up to 12 steps, towards 0.12 eV/Å. Atoms tagged 0 stayed where the potentials put them, and those tagged 2 moved as one body. The undoped stacks' and crystalline oxides' values were calculated beforehand in the DFT code, with the same PAW files. A threshold shift is the vacuum step of a blank, which is the same stack with a layer of HfO₂, less this stack's.", "check_against_measurements": "This method missed its check: for six elements, differences between mean shifts were 0.32 V off, where 0.25 was allowed and predicting no change gives 0.44. That supports a large change's direction, and not its size. The other quantities are unchecked. No measured shift was compared for Ge. Measured with Sc alone, in other stacks: −0.05 V for a whole film of its oxide, with fixed charge taken out (Adachi et al., ECS Transactions 11(4), 157, 2007).", "limits": "There is no silicon channel, gate metal or fixed charge, and the layer was put at the interface by hand. The potentials have no explicit long-range electrostatics. PET-MAD's energies favour large dipoles more than r²SCAN's do, so it probably exaggerates differences between layers. The slab's free faces can set its gap. The melt's height is fixed by an assumed volume for each oxide, which the added thickness mostly repeats.", "note": "This is one small glass. Its step scatters from glass to glass by 0.6 to 1.2 V, depending on the layer, so only the mean of many is a prediction. A state's shares are as the DFT code divides it among the atoms, and another division would give other shares.", "zero_of_the_shifts": "The blank only adds HfO₂ to HfO₂, which should shift nothing, yet its vacuum step lies 0.26 ± 0.05 V from that of the stack with no layer, for an unknown cause. So the zero of these shifts is unsure by about that much, and those from the blank were mostly more negative than the measured ones. This layer's mean shift is negative from the blank and positive from the stack with no layer, so the calculation doesn't show which way it moves a threshold.", "threshold_shift_of_all_cells_V": {"mean": -0.05, "standard_error": 0.074, "cells": 128, "mean_from_the_stack_with_no_layer": 0.215}, "r2SCAN": {"vacuum_step_hafnia_less_silica_eV": -0.367, "slab_gap_eV": 3.863, "highest_filled_state_shares": {"O": 0.93, "Si": 0.0, "Hf": 0.07, "Sc": 0.0, "Ge": 0.0}, "lowest_empty_state_shares": {"O": 0.22, "Si": 0.01, "Hf": 0.02, "Sc": 0.75, "Ge": 0.0}, "threshold_shift_V": -0.087, "largest_force_left_eV_per_angstrom": 0.132, "dopants": {"Ge": {"effective_coordination_number": 3.98, "oxygen_bond_angstrom": 1.758, "share_of_its_oxygens_on_Si": 0.38, "share_of_its_oxygens_on_Hf": 0.75}, "Sc": {"effective_coordination_number": 5.11, "oxygen_bond_angstrom": 2.093, "share_of_its_oxygens_on_Si": 0.68, "share_of_its_oxygens_on_Hf": 0.32}}, "Si_O_Si_bridges": 38, "oxygens_on_one_Si": 20, "O_O_bonds": 0}, "structure_from_the_learned_potentials": {"cell_angstrom": [10.5, 10.5, 29.0], "elements": "O O Si Si Si O O O Si O O Si O O Si O Si O Si Si O O O O O Si O Si O O O O Si O Si Si O O Si O O O O Si O O O O O O Si O O Si O O O O O O Si O Si O Si Si O O O Si Si O O O O O O O Hf O O Hf O Hf O Hf Hf O Hf O Hf Hf O O Hf O O O Hf O O O O O O Hf O O Hf O O Hf O O Hf O Hf O Hf O Hf Hf Hf O Hf O Hf O O O Hf O O O O O O O O O Hf O O Hf O Sc Sc Ge O O O O O O O O Sc Sc O O Ge O O Sc Sc", "tags": "111000111001100110111010000111100000001000100111101011110011111010111000221111211121221112211211222122211221112111112111122122111212121122111112111111111111111111111", "positions_angstrom": [[4.736, 1.578, 12.979], [8.264, 8.938, 10.764], [0.326, 6.646, 12.677], [5.177, 0.056, 6.888], [10.236, 8.836, 7.274], [8.065, 0.122, 8.587], [3.007, 6.429, 14.877], [9.642, 6.072, 11.748], [6.235, 1.311, 12.399], [1.141, 4.42, 7.667], [4.697, 5.555, 5.707], [10.406, 1.981, 11.007], [4.808, 9.122, 10.401], [2.021, 5.082, 5.303], [1.091, 3.98, 6.101], [8.049, 7.918, 13.223], [3.043, 9.736, 14.399], [6.965, 6.523, 6.851], [9.004, 9.915, 9.708], [4.848, 4.95, 9.532], [0.979, 6.067, 9.486], [5.476, 10.496, 8.451], [9.796, 3.131, 10.134], [4.266, 1.364, 6.489], [8.49, 2.088, 6.858], [3.159, 6.142, 5.833], [2.283, 10.496, 5.517], [5.099, 0.127, 9.969], [1.078, 4.966, 15.427], [1.398, 1.734, 10.481], [5.183, 6.509, 9.991], [9.384, 10.019, 6.478], [2.674, 8.983, 6.031], [4.204, 9.258, 6.608], [2.622, 1.268, 6.501], [8.585, 3.684, 6.514], [8.774, 4.814, 7.695], [2.877, 6.382, 7.42], [2.304, 0.725, 9.667], [6.706, 0.15, 6.282], [2.934, 7.616, 5.149], [1.292, 8.655, 6.862], [0.656, 8.164, 12.038], [8.154, 0.487, 7.009], [1.854, 2.555, 5.922], [8.37, 6.742, 9.273], [3.265, 4.72, 9.333], [2.914, 0.851, 14.829], [5.348, 4.044, 10.799], [9.471, 7.399, 7.081], [2.237, 5.106, 14.256], [7.084, 4.106, 5.924], [5.66, 7.631, 12.276], [9.896, 1.968, 14.044], [6.228, 0.824, 10.856], [4.448, 9.047, 14.732], [10.009, 3.853, 5.668], [5.543, 4.683, 8.071], [3.082, 7.522, 11.342], [1.558, 5.572, 12.836], [4.659, 7.657, 11.018], [7.76, 4.766, 10.535], [2.088, 8.785, 11.559], [2.164, 1.002, 8.061], [6.781, 4.147, 11.628], [2.068, 5.464, 8.484], [9.59, 0.502, 10.861], [3.808, 1.064, 10.101], [2.626, 9.643, 12.841], [8.352, 6.4, 7.713], [6.032, 5.204, 6.597], [10.206, 9.215, 8.854], [9.324, 3.367, 22.206], [1.818, 10.228, 21.588], [6.022, 1.622, 17.772], [3.018, 3.71, 14.008], [9.943, 8.425, 16.349], [6.182, 5.058, 15.375], [3.261, 8.628, 22.036], [10.378, 6.947, 14.195], [7.657, 4.244, 20.281], [8.279, 7.887, 17.083], [9.903, 8.712, 23.851], [5.874, 3.58, 21.09], [1.849, 1.633, 23.512], [3.03, 1.592, 21.85], [1.411, 0.681, 16.614], [4.848, 5.582, 20.899], [9.971, 3.956, 16.09], [4.078, 3.41, 22.002], [8.636, 1.449, 22.002], [0.576, 0.149, 19.871], [2.427, 10.027, 18.139], [6.76, 4.784, 22.747], [5.866, 10.446, 21.054], [10.083, 1.898, 20.306], [9.715, 7.062, 21.965], [7.162, 7.775, 23.778], [5.886, 6.648, 22.826], [4.832, 1.658, 20.481], [9.829, 10.203, 21.711], [1.454, 3.584, 21.713], [1.93, 8.68, 23.666], [5.05, 2.531, 15.631], [10.407, 3.915, 18.047], [0.576, 6.954, 23.426], [1.672, 6.844, 21.727], [2.219, 1.743, 19.925], [8.455, 4.962, 18.63], [4.89, 3.598, 18.958], [1.842, 5.059, 23.735], [4.163, 1.556, 18.578], [2.406, 5.054, 19.77], [7.055, 2.708, 12.361], [7.941, 1.04, 18.095], [1.343, 6.854, 17.787], [8.669, 5.272, 21.967], [8.884, 5.649, 16.257], [0.843, 3.452, 19.764], [7.62, 0.681, 19.952], [4.213, 5.585, 18.938], [2.973, 5.204, 22.027], [0.461, 3.416, 23.407], [4.186, 4.986, 17.006], [8.332, 8.571, 22.372], [9.845, 1.451, 23.694], [0.998, 7.325, 15.888], [10.117, 5.12, 20.242], [0.136, 8.785, 19.65], [7.329, 10.365, 22.37], [5.946, 3.761, 16.955], [9.865, 5.242, 23.747], [4.823, 10.039, 19.15], [5.346, 8.42, 21.589], [7.428, 6.95, 21.411], [2.933, 8.008, 20.042], [3.891, 6.795, 23.088], [4.257, 0.052, 22.274], [6.577, 5.515, 18.092], [8.036, 3.202, 17.359], [0.645, 6.927, 19.653], [6.774, 2.162, 22.062], [2.612, 2.016, 17.33], [0.637, 10.301, 23.3], [8.966, 3.255, 14.477], [9.731, 5.063, 9.874], [8.861, 9.641, 12.643], [3.629, 8.836, 18.667], [9.075, 6.895, 18.666], [7.706, 9.72, 17.462], [9.446, 0.436, 13.997], [6.801, 7.569, 15.552], [4.336, 7.477, 17.807], [1.876, 9.222, 15.461], [6.926, 0.03, 13.165], [6.933, 5.334, 12.744], [6.238, 8.728, 13.855], [7.727, 5.953, 14.495], [1.981, 9.717, 10.242], [10.359, 0.702, 17.924], [3.947, 2.275, 14.377], [0.042, 2.31, 12.594], [0.409, 2.066, 15.394], [7.724, 6.846, 11.294], [4.825, 6.511, 15.923]]}, "structure_after_r2SCAN": {"cell_angstrom": [10.5, 10.5, 29.0], "elements": "O O Si Si Si O O O Si O O Si O O Si O Si O Si Si O O O O O Si O Si O O O O Si O Si Si O O Si O O O O Si O O O O O O Si O O Si O O O O O O Si O Si O Si Si O O O Si Si O O O O O O O Hf O O Hf O Hf O Hf Hf O Hf O Hf Hf O O Hf O O O Hf O O O O O O Hf O O Hf O O Hf O O Hf O Hf O Hf O Hf Hf Hf O Hf O Hf O O O Hf O O O O O O O O O Hf O O Hf O Sc Sc Ge O O O O O O O O Sc Sc O O Ge O O Sc Sc", "tags": "111000111001100110111010000111100000001000100111101011110011111010111000221111211121221112211211222122211221112111112111122122111212121122111112111111111111111111111", "positions_angstrom": [[4.945, 1.612, 13.197], [8.286, 8.898, 10.789], [0.315, 6.661, 12.402], [5.177, 0.056, 6.888], [10.236, 8.836, 7.274], [8.065, 0.122, 8.587], [2.824, 6.396, 14.658], [9.542, 6.026, 11.658], [6.37, 1.286, 12.452], [1.141, 4.42, 7.667], [4.697, 5.555, 5.707], [10.398, 1.923, 10.978], [4.806, 9.062, 10.331], [2.021, 5.082, 5.303], [1.091, 3.98, 6.101], [7.935, 7.814, 13.16], [2.912, 9.658, 14.253], [6.965, 6.523, 6.851], [8.995, 9.89, 9.717], [4.841, 4.906, 9.518], [0.96, 6.072, 9.462], [5.476, 10.496, 8.451], [9.855, 3.079, 10.061], [4.266, 1.364, 6.489], [8.49, 2.088, 6.858], [3.159, 6.142, 5.833], [2.283, 10.496, 5.517], [5.103, 0.091, 9.979], [0.836, 4.989, 15.147], [1.427, 1.662, 10.555], [5.243, 6.441, 10.025], [9.384, 10.019, 6.478], [2.674, 8.983, 6.031], [4.204, 9.258, 6.608], [2.622, 1.268, 6.501], [8.585, 3.684, 6.514], [8.774, 4.814, 7.695], [2.877, 6.382, 7.42], [2.339, 0.733, 9.652], [6.706, 0.15, 6.282], [2.934, 7.616, 5.149], [1.292, 8.655, 6.862], [0.584, 8.105, 11.584], [8.154, 0.487, 7.009], [1.854, 2.555, 5.922], [8.351, 6.764, 9.251], [3.254, 4.724, 9.338], [2.82, 0.78, 14.629], [5.337, 3.912, 10.703], [9.471, 7.399, 7.081], [2.08, 5.061, 14.064], [7.084, 4.106, 5.924], [5.568, 7.63, 12.284], [9.899, 1.747, 14.002], [6.207, 0.698, 10.948], [4.32, 8.952, 14.568], [10.009, 3.853, 5.668], [5.543, 4.683, 8.071], [3.055, 7.446, 11.202], [1.448, 5.506, 12.61], [4.641, 7.617, 10.985], [7.738, 4.684, 10.342], [2.064, 8.722, 11.345], [2.164, 1.002, 8.061], [6.796, 4.057, 11.458], [2.068, 5.464, 8.484], [9.612, 0.456, 10.84], [3.836, 1.063, 10.119], [2.474, 9.534, 12.699], [8.352, 6.4, 7.713], [6.032, 5.204, 6.597], [10.206, 9.215, 8.854], [9.069, 3.446, 21.974], [1.563, 10.307, 21.355], [6.016, 1.766, 17.614], [2.893, 3.664, 13.842], [9.68, 8.273, 16.179], [5.863, 5.135, 15.102], [3.006, 8.707, 21.804], [10.494, 7.341, 13.824], [7.378, 4.368, 20.025], [7.978, 7.771, 16.972], [9.648, 8.79, 23.618], [5.583, 3.698, 20.799], [1.594, 1.712, 23.28], [2.775, 1.67, 21.617], [1.152, 0.527, 16.379], [4.545, 5.709, 20.624], [9.716, 3.856, 15.864], [3.823, 3.489, 21.77], [8.38, 1.527, 21.769], [0.312, 0.137, 19.622], [1.803, 9.864, 18.049], [6.504, 4.863, 22.514], [5.621, 10.578, 20.82], [9.77, 1.945, 20.016], [9.46, 7.14, 21.733], [6.906, 7.853, 23.545], [5.631, 6.727, 22.593], [4.58, 1.79, 20.188], [9.574, 10.282, 21.478], [1.198, 3.662, 21.48], [1.675, 8.758, 23.434], [4.596, 2.667, 15.864], [10.299, 3.988, 17.792], [0.32, 7.033, 23.194], [1.417, 6.922, 21.495], [1.933, 1.819, 19.711], [8.396, 4.948, 18.466], [4.724, 3.844, 18.709], [1.586, 5.137, 23.503], [4.118, 1.803, 18.219], [2.095, 5.121, 19.595], [7.174, 2.667, 12.202], [7.827, 0.973, 17.894], [1.334, 6.848, 17.63], [8.414, 5.35, 21.735], [8.813, 5.642, 15.723], [0.608, 3.425, 19.553], [7.426, 0.572, 19.719], [3.736, 5.896, 18.739], [2.717, 5.283, 21.794], [0.206, 3.495, 23.174], [4.088, 5.285, 16.881], [8.076, 8.65, 22.14], [9.59, 1.53, 23.462], [0.764, 7.247, 15.723], [9.882, 5.118, 20.067], [-0.107, 8.765, 19.564], [7.073, 10.443, 22.138], [5.825, 4.059, 16.79], [9.61, 5.321, 23.515], [4.417, 10.253, 18.83], [5.09, 8.498, 21.356], [7.169, 7.042, 21.164], [2.814, 7.976, 19.792], [3.636, 6.873, 22.855], [4.002, 0.131, 22.042], [6.764, 5.844, 17.627], [7.915, 3.375, 17.132], [0.436, 6.92, 19.449], [6.504, 2.206, 21.681], [2.424, 1.728, 17.144], [0.382, 10.38, 23.068], [8.698, 2.714, 14.529], [9.726, 5.008, 9.82], [9.143, 9.304, 12.683], [3.276, 8.987, 18.415], [9.08, 6.846, 18.417], [7.488, 9.638, 17.329], [9.836, 0.139, 14.006], [6.58, 7.629, 15.374], [4.088, 7.715, 17.527], [1.777, 9.147, 15.348], [7.151, 0.068, 13.216], [6.87, 5.28, 12.527], [6.214, 8.842, 13.749], [7.453, 6.033, 14.287], [2.065, 9.678, 10.058], [10.041, 0.71, 17.661], [3.816, 2.268, 14.388], [-0.096, 2.277, 12.559], [0.449, 2.131, 15.243], [7.63, 6.793, 11.167], [4.58, 6.762, 15.656]]}, "run_times": ["melt and quench of 2 cells with the learned potential PET-MAD, 64 runs (165 atoms): 1,991 to 5,880 s each on 4 vCPUs (AMD EPYC, Intel Xeon).", "r²SCAN relaxation, 128 runs (165 atoms): 129 to 1,307 s each on 16 vCPUs (AMD EPYC, Intel Xeon).", "HSE06 single point, 4 runs (165 atoms): 437 to 1,139 s each on 16 vCPUs (AMD EPYC, Intel Xeon)."]}